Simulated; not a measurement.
{"formula": "CaZnPF", "space_group": "P4/nmm", "property": "spin–orbit splittings at the band edges", "method": {"name": "r²SCAN with spin–orbit coupling", "program": "dft", "known_error": "In our tests on 11 semiconductors with no atom heavier than tellurium, r²SCAN's split-off energies were typically 5% under the measured ones (in Carrier and Wei, arXiv:cond-mat/0403409), while its gaps are usually too narrow, and its spin splittings have had only one test against measurement (Sakano et al., arXiv:1205.3005)."}, "notes": ["The bands, and so the gap, were made self-consistent with spin–orbit coupling, with no atom moved.", "The crystal has an inversion, which with time reversal keeps every level twofold, so no band's spins are split.", "The remaining notes are on the crystal's structure and ground state.", "The gap in r²SCAN is typically 20 to 30% too narrow, by our tests."], "values": {"r²SCAN_gap_without_the_coupling_eV": 1.56, "r²SCAN_gap_with_the_coupling_eV": 1.55, "valence_top_at": "Γ", "conduction_bottom_at": "Γ", "valence_spin_splitting_meV": 0, "valence_spin_splitting_coefficient_α_eV_Å": 0, "conduction_spin_splitting_meV": 0, "conduction_spin_splitting_coefficient_α_eV_Å": 0}, "structure": {"origin_choice": 2, "cell": {"a": 3.893, "c": 8.638}, "sites": [["Ca", "2c", 0.25, 0.25, 0.3505], ["Zn", "2a", 0.75, 0.25, 0], ["P", "2c", 0.25, 0.25, 0.8267], ["F", "2b", 0.75, 0.25, 0.5]], "relaxed_in": "r²SCAN", "starting_structure": "a calculated one from the Alexandria database"}, "ground_state": {"method": "r²SCAN", "program": "dft", "energy_above_hull_meV_per_atom": 38, "magnetic_order": "none"}, "notes_on_the_results": {"notes": ["Without the coupling, neither edge is a threefold level that lies clear of the other bands, so no split-off energy is given."]}, "run_times": {"this_property": ["r²SCAN+SOC single point with band energies (8 atoms, 64 k-points, with a search for the band edges over many further k-points): 8 s on 16 vCPUs (AMD EPYC)."]}}